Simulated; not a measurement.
{"formula": "Co(O2)F2", "space_group": "P2/c", "property": "refractive index and optical absorption", "method": {"name": "r²SCAN+U+rVV10 by independent particles, moved to HSE06's gap, without excitons, local fields, phonons or spin–orbit coupling", "program": "dft", "known_error": "We have no test on magnets, and in our tests on 54 other crystals with direct gaps over 1.2 eV, it missed the refractive index measured below the gap by 3% on average."}, "notes": ["Those differ slightly, which adds to the error of any difference between the runs, and can by itself fail a check.", "In a magnet one shift for all transitions is crude, and those within an ion's own shell, which colour many such crystals, are missing. Local fields would lower the index and the absorption most for light polarised perpendicular to its layers. In our tests on four layered semiconductors, that index less the one within the layers was 0.2 to 0.6 too high, so a large birefringence may be half the real one, and a small one many times too small or of the wrong sign.", "The onsets share the error of HSE06's gap. In our tests on 44 magnetic insulators of 3d metals, HSE06 missed the measured gap, mostly an edge of absorption, by 0.7 eV on average, and was usually too wide.", "The remaining notes are on the crystal's structure and ground state.", "In our tests on oxides, the gap in r²SCAN with a U missed measured ones by 0.5 eV on average, and was about as often too wide as too narrow.", "r²SCAN+U+rVV10 can choose the wrong magnetic order, or give one to a crystal that really has none."], "caution": "The crystal's structure or ground state is in some doubt; see the notes after the results.", "values": {"refractive_index_at_long_wavelengths": 1.48, "electronic_permittivity": 2.2, "refractive_index_at_589_nm": 1.5, "refractive_index_at_589_nm_by_polarisation": {"along b": 1.47, "along c": 1.47, "along a": 1.55}, "birefringence_at_long_wavelengths": 0.09, "birefringence_at_589_nm": 0.087, "abbe_number": 42, "onset_of_direct_absorption_at_1_per_μm_eV": 4.43, "onset_above_band_gap_eV": 0.05, "onset_of_direct_absorption_at_10_per_μm_eV": 4.47, "direct_absorption_at_589_nm_per_μm": 0, "efficiency_of_an_ideal_solar_cell_0.5_μm_thick_by_direct_absorption_percent": 0.0}, "structure": {"cell": {"a": 7.969, "b": 3.131, "c": 5.445, "beta": 90.74}, "sites": [["Co", "2e", 0, 0.2495, 0.25], ["O", "4g", 0.4243, 0.1904, 0.2483], ["F", "4g", 0.1196, 0.2508, 0.9191]], "relaxed_in": "r²SCAN+U+rVV10 (U = 2.3 eV on Co)", "starting_structure": "a calculated one from the Alexandria database"}, "ground_state": {"method": "r²SCAN+U+rVV10", "program": "dft", "energy_above_hull_meV_per_atom": 8, "magnetic_order": "ferrimagnetic", "kind_of_order_is_decided_in_this_method": false}, "notes_on_the_results": {"notes": ["Every transition is moved up by 1.47 eV, which makes the least direct gap 4.43 eV, as in HSE06. The band gap in HSE06 is 4.38 eV, and without phonons nothing is absorbed between the two.", "The transition across r²SCAN+U+rVV10's least direct gap is weak: its Kane energy 2|p|²/m is 0.19 eV, as a mean over polarisations. That is summed over the 2 transitions within about 0.03 eV of the lowest. No transition at that point up to 3.0 eV higher has a mean Kane energy of 1 eV. But absorption is strong just above that gap, so the transition across the least direct gap doesn't describe the edge.", "Some polarisation reaches 1 per μm at 4.43 eV, and at 5.50 eV all of them do, a spread of 1.07 eV. The first polarisation lies along c and the last at 5° from c, 4° apart. In between, the strongest absorption falls back to 0.79 per μm, at 5.34 eV.", "Up to 11 eV, the mean ε₂, smoothed by 0.1 eV, has peaks of 0.99 at 4.8 eV, 7.9 at 9.2 eV and 1.9 at 10.3 eV.", "The mean indices, the absorption, its onsets and the efficiency are from n and k averaged over the three principal polarisations, whose permittivities are the eigenvalues of the complex tensor. The electronic permittivity is the mean of those eigenvalues in the static limit, and so needn't be the mean index squared.", "The remaining notes are on the crystal's structure and ground state.", "The crystal's relaxation began in space group P-1 with 5 atoms in the primitive cell, and didn't keep that symmetry.", "The crystal holds O₂ or O₃ units that are hardly reduced. They gain from oxygen's fitted energy without having reacted, so it looks more stable than it is.", "The magnetic order is undecided, since the orders that were compared may have ended in different structures or states."]}, "run_times": {"this_property": ["HSE06 single point with band energies (20 atoms, 24 k-points, bands at 8 k-points, spin-polarised): 72 s on 16 vCPUs (Intel Xeon).", "PBEsol+U single point (20 atoms, 12 k-points, spin-polarised): 12 s on 4 vCPUs (Intel Xeon).", "PBEsol+U single point (20 atoms, 12 k-points, spin-polarised): 13 s on 16 vCPUs (Intel Xeon).", "PBEsol+U search for the lowest filling of the orbitals (20 atoms, 12 k-points, spin-polarised, light settings): 78 s on 4 vCPUs (Intel Xeon).", "HSE06 single point with band energies (20 atoms, 24 k-points, bands at 8 k-points, spin-polarised): 7.6 min on 16 vCPUs (Intel Xeon).", "r²SCAN+U+rVV10 single point with independent-particle optics, 2 runs (20 atoms, 144 k-points, spin-polarised): 3.1 min (1 k-point for the optics, 52 empty bands) and 34 min (79 empty bands, k·p interpolation between the k-points) on 16 vCPUs (Intel Xeon).", "Together these used 12 vCPU-hours."]}}